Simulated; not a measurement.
{"formula": "C2H2O4Pb", "space_group": "P2_12_12_1", "property": "spin–orbit splittings at the band edges", "method": {"name": "r²SCAN with spin–orbit coupling", "program": "dft", "known_error": "In our tests on 11 semiconductors with no atom heavier than tellurium, r²SCAN's split-off energies were typically 5% under the measured ones (in Carrier and Wei, arXiv:cond-mat/0403409), while its gaps are usually too narrow, and its spin splittings have had only one test against measurement (Sakano et al., arXiv:1205.3005)."}, "notes": ["The bands, and so the gap, were made self-consistent with spin–orbit coupling, with no atom moved.", "Coordinates of k are in the reciprocal axes of the conventional cell.", "The remaining notes are on the crystal's structure and ground state.", "The gap in r²SCAN+rVV10 is typically 20 to 30% too narrow, by our tests.", "With spin–orbit coupling a gap in r²SCAN+rVV10 is usually too narrow, so it needn't be nearer the real one than the gap without."], "values": {"r²SCAN_gap_without_the_coupling_eV": 4.16, "r²SCAN_gap_with_the_coupling_eV": 3.81, "valence_top_at": "Γ", "conduction_bottom_at": "near k = (0.26, 0, 0.25)", "valence_spin_splitting_meV": 0, "valence_spin_splitting_coefficient_α_eV_Å": "under 0.05", "conduction_spin_splitting_meV": 92}, "structure": {"cell": {"a": 6.413, "b": 7.418, "c": 8.629}, "sites": [["Pb", "4a", 0.07, 0.2355, 0.3336], ["H", "4a", -0.0238, 0.0161, 0.7852], ["H", "4a", 0.2479, 0.8092, 0.4866], ["C", "4a", 0.0687, 0.1009, 0.7065], ["C", "4a", 0.2528, 0.6603, 0.4879], ["O", "4a", 0.019, 0.7325, 0.8578], ["O", "4a", 0.1494, 0.579, 0.3864], ["O", "4a", 0.1397, 0.4137, 0.0924], ["O", "4a", 0.243, 0.944, 0.1859]], "relaxed_in": "r²SCAN+rVV10", "starting_structure": "a measured one from the Crystallography Open Database"}, "ground_state": {"method": "r²SCAN+rVV10", "program": "dft", "energy_above_hull_meV_per_atom": 133, "magnetic_order": "none"}, "notes_on_the_results": {"notes": ["Without the coupling, neither edge is a threefold level that lies clear of the other bands, so no split-off energy is given.", "Spins at the valence edge: the band's two branches lie within 1 meV of each other. Near Γ they have no splitting that is linear in k, or one with a coefficient under 0.05 eV Å. The fit gives about 0.005, which is too small to be resolved here.", "Spins at the conduction edge: the band's two branches lie 92 meV apart. The edge is a valley away from the k-points at which time reversal makes them meet, so it has no linear coefficient. Of such points the band comes nearest to the edge at the zone-boundary point k = (0, 0.5, 0), 34 meV higher, near which its branches part by 2αk, with α of 0.33 eV Å along [0 1 0] and next to nothing across it."]}, "run_times": {"this_property": ["r²SCAN single point (36 atoms, 24 k-points): 16 s on 4 vCPUs (AMD EPYC).", "r²SCAN single point (36 atoms, 96 k-points): 16 s on 16 vCPUs (AMD EPYC).", "r²SCAN single point with band energies, 3 runs (36 atoms, 24 k-points): from 10 s (bands at 10 k-points) to 20 s (bands at 53 k-points) on 16 vCPUs (AMD EPYC), summing to 45 s.", "r²SCAN+SOC single point with band energies (36 atoms, 24 k-points, with a search for the band edges over many further k-points): 1.9 min on 16 vCPUs (AMD EPYC).", "Together these used 47 vCPU-minutes."]}}